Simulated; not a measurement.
{"material": "amorphous SiO₂/largely crystalline HfO₂ with an oxide layer of 75% Y and 25% Li", "family": "dipole layers between amorphous silica and largely crystalline hafnia", "design": {"dopant": "Li", "codopant": "Y", "share": 75}, "added_cations_1e14_per_cm2": {"Li": 1.81, "Y": 5.44}, "method": "Learned potentials made this structure. NEP89 quenched the two films, and PET-MAD relaxed them, and then, with every mass set to 25 u, melted the middle of the stack at 5000 K, held it at 3200 K for 4.5 ps, cooled it to 1400 K in 9 ps and then to 100 K, and relaxed it. r²SCAN at 500 eV (PAW, Γ point, dipole correction) then relaxed it for up to 12 steps, towards 0.12 eV/Å. Atoms tagged 0 stayed where the potentials put them, and those tagged 2 moved as one body. The undoped stacks' and crystalline oxides' values were calculated beforehand in the DFT code, with the same PAW files. A threshold shift is the vacuum step of a blank, which is the same stack with a layer of HfO₂, less this stack's.", "check_against_measurements": "This method missed its check: for six elements, differences between mean shifts were 0.32 V off, where 0.25 was allowed and predicting no change gives 0.44. That supports a large change's direction, and not its size. The other quantities are unchecked. No measured shift was compared for Li. Measured with Y alone, in other stacks: −0.14 V for 0.1 nm of its oxide, and −0.22 V for 0.7 nm (Zheng et al., IEEE Transactions on Electron Devices, 2022).", "limits": "There is no silicon channel, gate metal or fixed charge, and the layer was put at the interface by hand. The potentials have no explicit long-range electrostatics. PET-MAD's energies favour large dipoles more than r²SCAN's do, so it probably exaggerates differences between layers. The slab's free faces can set its gap. The melt's height is fixed by an assumed volume for each oxide, which the added thickness mostly repeats.", "note": "This is one small glass. Its step scatters from glass to glass by 0.6 to 1.2 V, depending on the layer, so only the mean of many is a prediction. A state's shares are as the DFT code divides it among the atoms, and another division would give other shares.", "zero_of_the_shifts": "The blank only adds HfO₂ to HfO₂, which should shift nothing, yet its vacuum step lies 0.26 ± 0.05 V from that of the stack with no layer, for an unknown cause. So the zero of these shifts is unsure by about that much, and those from the blank were mostly more negative than the measured ones.", "threshold_shift_of_all_cells_V": {"mean": -0.529, "standard_error": 0.073, "cells": 128, "mean_from_the_stack_with_no_layer": -0.265}, "r2SCAN": {"vacuum_step_hafnia_less_silica_eV": -2.212, "slab_gap_eV": 3.279, "highest_filled_state_shares": {"O": 0.93, "Si": 0.04, "Hf": 0.0, "Y": 0.0, "Li": 0.03}, "lowest_empty_state_shares": {"O": 0.53, "Si": 0.02, "Hf": 0.15, "Y": 0.28, "Li": 0.02}, "threshold_shift_V": 0.62, "largest_force_left_eV_per_angstrom": 0.92, "dopants": {"Li": {"effective_coordination_number": 2.62, "oxygen_bond_angstrom": 1.924, "share_of_its_oxygens_on_Si": 0.71, "share_of_its_oxygens_on_Hf": 0.29}, "Y": {"effective_coordination_number": 4.85, "oxygen_bond_angstrom": 2.213, "share_of_its_oxygens_on_Si": 0.38, "share_of_its_oxygens_on_Hf": 0.57}}, "Si_O_Si_bridges": 44, "oxygens_on_one_Si": 8, "O_O_bonds": 0}, "structure_from_the_learned_potentials": {"cell_angstrom": [10.5, 10.5, 29.0], "elements": "O O O Si O Si O Si O O O Si Si O Si O Si O O Si O O O Si Si O O O Si Si O Si O Si O Si O Si O Si O O Si O Si O O O O Si O O O O O O O O O O Si O Si O Si O O O O O Si O O O O O Hf O Hf Hf Hf Hf O O O O Hf O O Hf O O Hf O O Hf O O Hf O O O Hf O O O O Hf O Hf Hf O O O Hf O Hf O Hf O Hf O O Hf O O O O O O O O O O Hf Hf O Hf O Hf O O Hf O Y O Y Li O O O O Y O Li Y O O Y Y O O", "tags": "000101100101110000010110110111000110101010011011010010101100001101010001111121112211212122222212221121112121221222111212111222212112112122122112111111111111111111", "positions_angstrom": [[5.747, 2.725, 7.779], [1.735, 3.892, 5.811], [0.318, 4.396, 7.957], [6.119, 3.206, 9.299], [6.294, 5.914, 7.639], [2.654, 3.842, 14.282], [1.135, 3.851, 10.342], [0.259, 4.372, 6.33], [9.318, 0.576, 5.549], [8.265, 6.024, 12.705], [5.131, 6.697, 5.543], [9.877, 8.702, 11.503], [0.511, 5.052, 9.416], [8.371, 3.691, 11.516], [8.843, 1.992, 6.209], [10.344, 5.91, 5.926], [7.461, 5.685, 8.741], [9.013, 8.357, 6.189], [1.593, 8.544, 7.913], [6.797, 8.038, 10.787], [6.5, 4.325, 5.588], [5.791, 8.923, 9.811], [10.212, 10.114, 12.253], [5.953, 2.95, 6.19], [1.651, 7.94, 9.412], [6.105, 8.121, 12.24], [3.918, 0.04, 8.776], [9.687, 5.557, 10.282], [9.143, 5.056, 11.74], [4.324, 8.963, 9.119], [9.634, 3.344, 5.719], [9.035, 6.769, 6.391], [1.346, 0.962, 8.581], [1.025, 3.606, 11.931], [1.267, 3.692, 15.152], [6.416, 5.857, 6.01], [0.43, 8.506, 10.307], [2.049, 9.017, 6.43], [3.526, 2.553, 14.492], [10.226, 0.905, 8.612], [8.337, 8.678, 10.978], [4.352, 7.884, 7.882], [3.193, 3.701, 6.539], [1.503, 6.326, 9.34], [9.035, 7.07, 13.722], [0.735, 9.336, 5.573], [3.083, 8.396, 10.051], [7.062, 6.591, 10.058], [9.304, 1.963, 7.778], [7.294, 2.498, 11.716], [8.743, 6.346, 7.964], [9.842, 10.011, 7.885], [0.006, 4.697, 12.581], [4.4, 3.028, 5.626], [9.111, 2.859, 16.06], [3.531, 5.275, 7.02], [4.982, 3.916, 10.105], [2.456, 3.849, 12.633], [7.236, 1.981, 5.874], [2.794, 10.474, 6.538], [9.833, 9.723, 6.285], [7.792, 6.409, 5.435], [9.804, 1.077, 11.735], [6.73, 1.995, 10.294], [3.943, 6.858, 6.646], [9.745, 1.069, 10.139], [7.516, 4.09, 9.058], [10.189, 7.641, 12.711], [2.828, 7.73, 5.832], [3.059, 2.506, 7.661], [2.815, 0.906, 7.89], [6.152, 0.688, 14.963], [4.237, 10.302, 17.649], [2.212, 2.5, 19.931], [0.431, 7.97, 17.861], [0.626, 2.633, 17.908], [0.49, 5.409, 23.134], [0.848, 5.23, 17.673], [9.061, 3.673, 18.009], [0.477, 1.173, 19.419], [2.24, 8.074, 22.029], [7.488, 5.41, 23.134], [7.396, 2.475, 18.049], [5.735, 5.305, 19.57], [7.49, 6.662, 21.551], [5.71, 10.466, 19.66], [9.239, 8.073, 22.032], [5.655, 2.519, 19.865], [7.487, 3.938, 21.746], [5.736, 2.822, 22.036], [0.488, 9.188, 21.747], [9.237, 4.262, 23.561], [7.49, 0.158, 23.14], [7.487, 1.411, 21.559], [0.111, 0.021, 17.558], [0.489, 0.157, 23.141], [5.743, 9.51, 23.562], [2.239, 4.26, 23.564], [2.285, 3.884, 18.385], [2.179, 0.015, 19.215], [7.491, 9.191, 21.743], [4.02, 7.818, 17.974], [7.551, 6.331, 19.388], [3.1, 5.344, 14.729], [5.734, 1.454, 23.513], [5.808, 7.813, 19.83], [2.237, 6.702, 23.502], [0.579, 6.553, 19.393], [5.738, 6.705, 23.504], [3.987, 5.41, 23.132], [5.735, 3.78, 18.143], [3.985, 3.936, 21.744], [9.237, 9.509, 23.565], [9.24, 1.452, 23.513], [2.167, 9.349, 17.374], [9.284, 7.786, 19.909], [5.815, 8.996, 18.119], [2.236, 1.45, 23.515], [9.232, 9.114, 18.331], [5.736, 4.264, 23.558], [3.97, 1.058, 19.443], [3.913, 5.118, 17.75], [5.662, 3.333, 16.159], [2.236, 2.819, 22.039], [0.488, 6.661, 21.549], [3.989, 6.662, 21.549], [2.241, 9.508, 23.56], [7.658, 7.714, 17.892], [9.241, 6.703, 23.506], [9.269, 0.002, 19.786], [2.236, 7.735, 19.919], [0.488, 1.41, 21.557], [9.537, 6.294, 15.039], [7.449, 4.972, 17.727], [9.237, 2.822, 22.038], [3.968, 6.492, 19.492], [3.986, 1.411, 21.557], [5.741, 8.074, 22.03], [5.768, 8.169, 15.929], [3.991, 0.157, 23.14], [3.993, 9.19, 21.746], [3.862, 2.494, 17.952], [7.441, 1.088, 19.48], [0.489, 3.937, 21.747], [0.501, 1.735, 15.907], [8.318, 1.355, 12.394], [4.326, 1.361, 15.994], [4.554, 3.579, 11.801], [7.522, 10.218, 17.886], [0.427, 2.122, 12.295], [2.272, 5.234, 19.803], [8.175, 8.258, 14.372], [1.014, 6.024, 15.673], [9.343, 5.281, 19.376], [7.733, 7.242, 16.053], [7.155, 2.589, 14.884], [6.265, 2.918, 12.865], [2.233, 0.317, 16.028], [6.351, 9.2, 14.071], [4.183, 6.7, 16.082], [9.263, 2.545, 19.779], [2.344, 7.818, 15.955]]}, "structure_after_r2SCAN": {"cell_angstrom": [10.5, 10.5, 29.0], "elements": "O O O Si O Si O Si O O O Si Si O Si O Si O O Si O O O Si Si O O O Si Si O Si O Si O Si O Si O Si O O Si O Si O O O O Si O O O O O O O O O O Si O Si O Si O O O O O Si O O O O O Hf O Hf Hf Hf Hf O O O O Hf O O Hf O O Hf O O Hf O O Hf O O O Hf O O O O Hf O Hf Hf O O O Hf O Hf O Hf O Hf O O Hf O O O O O O O O O O Hf Hf O Hf O Hf O O Hf O Y O Y Li O O O O Y O Li Y O O Y Y O O", "tags": "000101100101110000010110110111000110101010011011010010101100001101010001111121112211212122222212221121112121221222111212111222212112112122122112111111111111111111", "positions_angstrom": [[5.747, 2.725, 7.779], [1.735, 3.892, 5.811], [0.318, 4.396, 7.957], [6.145, 3.182, 9.301], [6.294, 5.914, 7.639], [2.479, 3.191, 14.26], [1.272, 3.798, 10.29], [0.259, 4.372, 6.33], [9.318, 0.576, 5.549], [8.417, 5.914, 12.722], [5.131, 6.697, 5.543], [9.9, 8.609, 11.484], [0.583, 5.013, 9.414], [8.362, 3.61, 11.559], [8.843, 1.992, 6.209], [10.344, 5.91, 5.926], [7.461, 5.685, 8.741], [9.013, 8.357, 6.189], [1.593, 8.544, 7.913], [6.8, 7.978, 10.747], [6.5, 4.325, 5.588], [5.813, 8.908, 9.799], [10.215, 10.011, 12.271], [5.953, 2.95, 6.19], [1.673, 7.926, 9.401], [6.048, 7.838, 12.148], [3.918, 0.04, 8.776], [9.743, 5.439, 10.283], [9.228, 4.917, 11.74], [4.334, 8.962, 9.116], [9.634, 3.344, 5.719], [9.035, 6.769, 6.391], [1.346, 0.962, 8.581], [1.102, 3.416, 11.84], [1.006, 3.198, 14.911], [6.416, 5.857, 6.01], [0.423, 8.486, 10.26], [2.049, 9.017, 6.43], [2.953, 1.701, 14.665], [10.226, 0.905, 8.612], [8.335, 8.606, 11.028], [4.352, 7.884, 7.882], [3.193, 3.701, 6.539], [1.547, 6.308, 9.349], [9.246, 6.947, 13.7], [0.735, 9.336, 5.573], [3.093, 8.4, 10.052], [7.092, 6.548, 10.052], [9.304, 1.963, 7.778], [7.291, 2.406, 11.716], [8.743, 6.346, 7.964], [9.842, 10.011, 7.885], [0.13, 4.533, 12.518], [4.4, 3.028, 5.626], [9.306, 1.901, 15.902], [3.531, 5.275, 7.02], [5.004, 3.848, 10.137], [2.535, 3.366, 12.606], [7.236, 1.981, 5.874], [2.794, 10.474, 6.538], [9.833, 9.723, 6.285], [7.792, 6.409, 5.435], [9.787, 0.946, 11.703], [6.766, 1.948, 10.266], [3.943, 6.858, 6.646], [9.688, 0.962, 10.119], [7.516, 4.09, 9.058], [10.333, 7.54, 12.642], [2.828, 7.73, 5.832], [3.059, 2.506, 7.661], [2.815, 0.906, 7.89], [6.136, 0.017, 14.723], [4.49, 9.373, 17.438], [2.438, 1.464, 19.794], [0.663, 6.881, 17.68], [0.889, 1.624, 17.708], [0.748, 4.327, 23.002], [1.103, 4.236, 17.585], [9.296, 2.635, 17.858], [0.731, 0.146, 19.25], [2.499, 6.991, 21.897], [7.746, 4.328, 23.002], [7.611, 1.448, 17.891], [5.995, 4.273, 19.459], [7.748, 5.58, 21.418], [5.952, 9.437, 19.517], [9.497, 6.991, 21.9], [5.917, 1.477, 19.743], [7.745, 2.856, 21.614], [5.994, 1.74, 21.904], [0.746, 8.106, 21.614], [9.495, 3.18, 23.429], [7.748, -0.925, 23.008], [7.745, 0.329, 21.426], [0.413, -1.05, 17.506], [0.747, -0.926, 23.008], [6.002, 8.428, 23.43], [2.497, 3.178, 23.432], [2.518, 2.894, 18.285], [2.464, -1.003, 19.115], [7.75, 8.109, 21.611], [4.308, 6.83, 17.896], [7.806, 5.302, 19.246], [3.159, 4.515, 14.82], [5.992, 0.372, 23.381], [6.076, 6.775, 19.718], [2.495, 5.62, 23.37], [0.826, 5.506, 19.275], [5.997, 5.623, 23.372], [4.246, 4.327, 23.0], [5.98, 2.782, 18.042], [4.243, 2.854, 21.612], [9.495, 8.426, 23.432], [9.498, 0.37, 23.381], [2.378, 8.477, 17.219], [9.549, 6.741, 19.77], [6.055, 7.992, 18.006], [2.494, 0.368, 23.383], [9.489, 8.088, 18.207], [5.994, 3.182, 23.426], [4.232, 0.045, 19.305], [4.146, 4.14, 17.676], [5.78, 2.468, 16.028], [2.495, 1.737, 21.907], [0.746, 5.579, 21.417], [4.247, 5.58, 21.417], [2.499, 8.425, 23.428], [7.891, 6.704, 17.773], [9.499, 5.621, 23.374], [9.521, -1.041, 19.663], [2.48, 6.691, 19.785], [0.747, 0.327, 21.425], [9.75, 6.151, 14.999], [7.696, 3.946, 17.6], [9.495, 1.74, 21.906], [4.219, 5.469, 19.371], [4.244, 0.328, 21.425], [6.0, 6.991, 21.898], [6.017, 7.253, 15.862], [4.249, -0.925, 23.008], [4.251, 8.107, 21.614], [4.112, 1.528, 17.867], [7.699, 0.059, 19.332], [0.747, 2.854, 21.615], [0.811, 1.017, 15.557], [8.326, 1.251, 12.388], [4.388, 0.574, 15.857], [4.538, 3.477, 11.794], [7.788, 9.203, 17.753], [0.441, 1.97, 12.17], [2.516, 4.192, 19.731], [8.34, 8.099, 14.343], [1.097, 5.399, 15.741], [9.586, 4.234, 19.243], [7.915, 6.643, 15.898], [7.321, 1.807, 14.73], [6.271, 2.67, 12.914], [2.396, -0.574, 15.892], [6.332, 8.506, 14.076], [4.431, 5.752, 16.014], [9.513, 1.484, 19.612], [2.645, 6.98, 15.862]]}, "run_times": ["melt and quench of 2 cells with the learned potential PET-MAD, 64 runs (162 atoms): 1,920 to 5,790 s each on 4 vCPUs (AMD EPYC, Intel Xeon).", "r²SCAN relaxation, 128 runs (162 atoms): 92 to 1,271 s each on 16 vCPUs (AMD EPYC, Intel Xeon).", "HSE06 single point, 4 runs (162 atoms): 438 to 804 s each on 16 vCPUs (AMD EPYC, Intel Xeon)."]}